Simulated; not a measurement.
{"title": "HCl breaking the Ge–Ge back bond of (*Ge)₃GeCl, on Ge(111), with one H on each top Ge atom", "sort": "cleavage of a back bond", "process": "chemical etching, by neutral molecules or atoms in a vacuum, with no ions, light or solvent", "equation": "(*Ge)₃GeCl + HCl(g) → (*Ge)₂GeCl₂ + *GeH", "notation": "A star marks an atom that is bound to the rest of the solid, a dot a dangling bond, and (g) one molecule or atom in the gas.", "surface": "Ge(111), with one H on each top Ge atom. On the reacting Ge atom, Cl took the place of H.", "molecules": ["HCl, hydrogen chloride"], "series": [{"series": "A molecule breaks one of a surface atom's bonds (the proton's relay: none; the surface: Ge(111), with one H on each top Ge atom; the site: 1; the bond: to *Ge (a back bond); the atom's end groups: Cl; the atom's bonds to the solid: 3)", "what_changes": "the etchant", "here": "HCl"}, {"series": "A molecule breaks one of a surface atom's bonds (the etchant: HCl; the proton's relay: none; the surface: Ge(111), with one H on each top Ge atom; the site: 1; the bond: to *Ge (a back bond); the atom's bonds to the solid: 3)", "what_changes": "the atom's end groups", "here": "Cl"}, {"series": "A molecule breaks one of a surface atom's bonds (the etchant: HCl; the proton's relay: none; the atom's end groups: Cl; the atom's bonds to the solid: 3; the kind of bond: one to the solid)", "what_changes": "the surface and its site, and where an atom has unlike bonds the one that breaks", "here": "Ge(111), with one H on each top Ge atom; site 1; (*Ge)₃GeCl; bond to *Ge (a back bond)"}, {"series": "A molecule breaks one of a surface atom's bonds (the etchant: HCl; the proton's relay: none; the surface: Ge(111), with one H on each top Ge atom; the site: 1; the atom's end groups at first: Cl; the kind of bond: one to the solid; the earlier steps' gas: HCl)", "what_changes": "the number of earlier steps on that atom", "here": "0, (*Ge)₃GeCl, bond to *Ge (a back bond)"}, {"series": "A molecule breaks one of a surface atom's bonds (the etchant: HX; the proton's relay: none; the surface: Ge(111), with one H on each top Ge atom; the site: 1; the bond: to *Ge (a back bond); the atom's end groups: X; the atom's bonds to the solid: 3)", "what_changes": "the halogen X", "here": "Cl"}], "method": {"slab": "The slab was cut from the bulk crystal, with 3 bilayers and an H-capped back. The lowest bilayer and its H are held. For this record DFT relaxed all but the 27 held atoms of the slab's 72 (Ge₅₄H₁₇Cl), in a periodic cell of 12.00 by 12.00 Å at 120° (1.25 nm²) that is 27.5 Å high. The cell's sides and the held atoms' places were set beforehand, with our DFT code, another plane-wave PAW code.", "dft": "Plane-wave PAW DFT in VASP 6.6.1, with a cutoff of 500 eV, a 2×2 mesh of k-points shifted from Γ by 0.5 and 0.5 of a step, Gaussian smearing of 0.01 eV and a dipole correction. Each gas is one molecule in a box, at the same cutoff. The PAW datasets are VASP's Cl_h, Ge_GW, Ge_d and H_GW, whose projectors are applied in real space on slabs. Of an element's two, the one with the d shell as valence is for its atoms in the bonds that the search named, those that leave, those bound to N, O or F before the step, and a gas's. Structures were converged on r²SCAN+rVV10's own forces, to 0.045 eV/Å unless a doubt says otherwise, by our optimiser, in which a learned potential only chooses the next point. Each energy is then a single point from a fresh start, with its total moment held at a whole number. Where a closed shell on a slab had orbitals that polarise easily, or a narrow gap, a start with opposed moments was tried too, and a triplet if that won, if the gap was narrow or, in r²SCAN+rVV10, if one atom had filled and empty levels close together. A molecule with a small gap was tried at other total moments. Other methods began from r²SCAN+rVV10's moments, and on a slab kept an open shell's total. The lowest state is given, and that search can miss a lower one. The values in HSE06-D3(BJ), rev-vdW-DF2 and RPBE are such single points on r²SCAN+rVV10's structures, and not those methods' own minima or saddles. RPBE has no dispersion term, so can put a state that dispersion binds, as it does a large adsorbed molecule, far too high. Short launches in RPBE start each run, seed its spins, and print the charges of r²SCAN+rVV10's orbitals, which they then hold still. Their energies and forces, of which VASP can warn, aren't used. HSE06's exact exchange is on VASP's coarser grid (PRECFOCK = Fast), which by an estimate puts about 1% of such cases off by 0.02 to 0.05 eV, or over 10% of a small value.", "search": "Paths were searched with the potential PET-MAD (PET-MAD-S 1.6, learned from r²SCAN without spin), with D3(BJ) added. From 3 choices of reacting atoms it relaxed 98 poses with the bonds half made, tried to climb from 4 of them to saddles, and drove the bonds from 10 other starts, and found 8 paths, repeats included. 4 of the lowest paths were then tried in DFT. The record gives one that runs downhill from the gas if there is one, and otherwise the lowest, preferring those without side reactions. Each saddle has a negative curvature in DFT, and was followed down on both sides. A lower path, or another reaction altogether, may exist. Any barrier between the gas and the path's start wasn't searched for in DFT. Beside those counts, a second search from 25 new starts, with another learned potential, offered DFT two further paths. The path that is given came from it. The lowest product was also sought by a second search, from new starts.", "clusters": "A value “on a cluster” is the slab's in HSE06-D3(BJ), plus the named method's less HSE06-D3(BJ)'s on H16Cl2Ge7, which is cut from each structure around the reacting atoms, with H on its 13 cut bonds. A gas is its own cluster. Those runs are PySCF's, all-electron and scalar-relativistic (X2C), with density fitting and no counterpoise correction. The functionals are in x2c-TZVPPall with added diffuse functions, and the VV10 and rVV10 terms are evaluated on densities that were converged without them. Whatever the cluster leaves out, such as most of a molecule's binding by dispersion, stays the hybrid's. As a test of the cut, the change from r²SCAN+rVV10 to HSE06-D3(BJ) in the barrier differs by 0.01 eV between cluster and slab, or 0% of that value. In six steps of deposition, ωB97M-V's values on a cluster lay a mean 0.07 eV (6%) from its values on the whole slab in our DFT code, mostly binding more, and 0.19 eV (25%) for one adsorption.", "zero_point_terms": "They are harmonic, from the vibrations of 12 atoms at and around the reacting bonds, with all the others held. DFT's are from central differences of 0.03 Å, which soften the turning of an X–H, so that a free H₂'s or HF's reads up to about 200i cm⁻¹. "}, "known_errors": ["Where 17 saddles from the same search were set against experiments, mostly for small molecules on silicon and metals, r²SCAN+rVV10's energy from the gas was off by 0.38 eV on average (70% of their mean size), and too low in 16. Against seven measured activation energies of eliminations from silanes, halodisilanes and germanes in the gas, r²SCAN+rVV10 with zero-point terms was off by 0.18 eV on average (8%), and missed our mark on the changes between like reactions (0.28 eV off, or about 100% of their mean size). On those molecules ωB97M-V (7%) and CCSD(T) (5%) met our marks. The highest step of one atom's removal didn't predict the measured activation energies of eight whole etches of Si and SiO₂, and missed our mark. Three of those, all by halogens or their atoms, had a stage for which no path to a stable product was found, and the other five were off by 0.8 eV on average (about 80%). These checks, and any counts of repeated searches, are from calculations in our DFT code, another code. The quickest 26 of 28 steps that were searched afresh in both codes had the same sort of outcome, though in one a search found only a part of the path. Their r²SCAN+rVV10 barriers and other energies differed by a mean 0.018 eV (under 2%), and by at most 0.05 eV but for two reaction energies (0.13 and 0.28 eV), whose searches probably found different products. The other 2 weren't compared.", "In a random 44 steps with a whole barrier, a harder search from another seed moved that by a mean 0.04 eV (3%), and lowered no highest saddle by over 0.05 eV, but in two it found only a barrier 0.3 or 0.5 eV (5 or 48%) higher. Of eight with a partial or stray path, it lowered one by 1.05 eV (75% of those barriers' mean). Of 11 with no barrier, it gave a saddle in one. ", "Energies are electronic ones, extrapolated to no smearing, with no zero-point, thermal or entropy terms and no spin–orbit coupling. They hold for this slab and coverage, and the slab's size wasn't varied for this case."], "reacting_bonds": {"mechanism_searched": "The reacting Ge atom gains Cl, and the Ge atom from which it parts gains H.", "site_and_mechanism": "directly", "bonds_to_form": ["Ge46–Cl73", "Ge40–H74"], "bonds_to_break": ["Cl73–H74", "Ge46–Ge40"]}, "outcome": "One saddle was found on the path.", "values": [{"quantity": "barrier", "definition": "The energy of the saddle less that of the path's start.", "eV": {"r²SCAN+rVV10": 2.04, "HSE06-D3(BJ)": 2.19, "rev-vdW-DF2": 1.91, "RPBE": 2.33, "ωB97M-V on a cluster": 2.29}, "agreement": "The slab's 3 methods with dispersion span 0.28 eV, or 14% of r²SCAN+rVV10's value.", "zero_point_term_to_add_eV": {"r²SCAN+rVV10": -0.07}}, {"quantity": "saddle's energy from the gas", "definition": "The energy of the saddle less that of the reactants apart. It's negative where the saddle lies below the gas's level.", "eV": {"r²SCAN+rVV10": 1.81, "HSE06-D3(BJ)": 1.92, "rev-vdW-DF2": 1.67, "RPBE": 2.31, "ωB97M-V on a cluster": 2.06}, "agreement": "The slab's 3 methods with dispersion agree on the sign, and span 0.25 eV, or 14% of r²SCAN+rVV10's value. RPBE, without dispersion, has the same sign as r²SCAN+rVV10.", "zero_point_term_to_add_eV": {"r²SCAN+rVV10": -0.03}}, {"quantity": "reverse barrier", "definition": "The energy of the saddle less that of the path's end.", "eV": {"r²SCAN+rVV10": 1.34, "HSE06-D3(BJ)": 1.4, "rev-vdW-DF2": 1.19, "RPBE": 1.24, "ωB97M-V on a cluster": 1.58}, "agreement": "The slab's 3 methods with dispersion span 0.21 eV, or 16% of r²SCAN+rVV10's value.", "zero_point_term_to_add_eV": {"r²SCAN+rVV10": -0.08}}, {"quantity": "adsorption energy", "definition": "The energy of the path's start less that of the reactants apart. It's negative where the gas binds, before it reacts. Only places near the reacting sites were searched.", "eV": {"r²SCAN+rVV10": -0.23, "HSE06-D3(BJ)": -0.27, "rev-vdW-DF2": -0.23, "RPBE": -0.02, "ωB97M-V on a cluster": -0.22}, "agreement": "The slab's 3 methods with dispersion agree on the sign, and span 0.04 eV, or 17% of r²SCAN+rVV10's value.", "zero_point_term_to_add_eV": {"r²SCAN+rVV10": 0.03}}, {"quantity": "reaction energy", "definition": "The energy of the path's end less that of the reactants apart. It's negative where the step releases energy. The product is the minimum in which this path ends, and may not be the lowest.", "eV": {"r²SCAN+rVV10": 0.47, "HSE06-D3(BJ)": 0.52, "rev-vdW-DF2": 0.48, "RPBE": 1.07, "ωB97M-V on a cluster": 0.48}, "agreement": "The slab's 3 methods with dispersion agree on the sign, and span 0.05 eV, or 11% of r²SCAN+rVV10's value. RPBE, without dispersion, has the same sign as r²SCAN+rVV10.", "zero_point_term_to_add_eV": {"r²SCAN+rVV10": 0.05}}], "rate_constants": {"about": "log₁₀ of rates in s⁻¹ over one saddle at one site, by harmonic transition-state theory. Each takes its method's energies, and r²SCAN+rVV10's quantum vibrations of the atoms that the zero-point terms cover, with those under 50 cm⁻¹ raised to that. The spread is that of the methods with dispersion. It isn't the whole error, since tunnelling, other paths, anharmonic motion and the other atoms' entropy are left out. None is given where a barrier is too low for the theory, or from a molecule that the method binds by under 3kT. They haven't been checked against measurements, and aren't rates of growth or etching.", "tables": [{"of": "From the gas over the saddle. It's for a free site and an ideal gas at 1 Torr, and holds while adsorbed molecules mostly desorb again. None is given where they would mostly fill the site.", "rates": [{"celsius": 25, "log10_per_second": {"r²SCAN+rVV10": -27.2, "HSE06-D3(BJ)": -29.0, "rev-vdW-DF2": -24.9, "RPBE": -35.7, "ωB97M-V on a cluster": -31.5}, "spread_in_decades": 6.6}, {"celsius": 250, "log10_per_second": {"r²SCAN+rVV10": -14.2, "HSE06-D3(BJ)": -15.3, "rev-vdW-DF2": -12.9, "RPBE": -19.1, "ωB97M-V on a cluster": -16.7}, "spread_in_decades": 3.8}, {"celsius": 600, "log10_per_second": {"r²SCAN+rVV10": -7.2, "HSE06-D3(BJ)": -7.9, "rev-vdW-DF2": -6.4, "RPBE": -10.1, "ωB97M-V on a cluster": -8.7}, "spread_in_decades": 2.3}]}, {"of": "From the path's start over the saddle. The molecule can desorb instead, so this doesn't rank gases by how readily they react.", "rates": [{"celsius": 25, "log10_per_second": {"r²SCAN+rVV10": -21.3, "HSE06-D3(BJ)": -23.8, "rev-vdW-DF2": -19.1, "RPBE": null, "ωB97M-V on a cluster": -25.5}, "spread_in_decades": 6.4}, {"celsius": 250, "log10_per_second": {"r²SCAN+rVV10": -7.0, "HSE06-D3(BJ)": -8.5, "rev-vdW-DF2": -5.8, "RPBE": null, "ωB97M-V on a cluster": -9.4}, "spread_in_decades": 3.6}, {"celsius": 600, "log10_per_second": {"r²SCAN+rVV10": null, "HSE06-D3(BJ)": -0.3, "rev-vdW-DF2": null, "RPBE": null, "ωB97M-V on a cluster": null}}]}, {"of": "Backwards from the path's end over the saddle.", "rates": [{"celsius": 25, "log10_per_second": {"r²SCAN+rVV10": -8.1, "HSE06-D3(BJ)": -9.2, "rev-vdW-DF2": -5.7, "RPBE": -6.5, "ωB97M-V on a cluster": -12.2}, "spread_in_decades": 6.5}, {"celsius": 250, "log10_per_second": {"r²SCAN+rVV10": 1.3, "HSE06-D3(BJ)": 0.6, "rev-vdW-DF2": 2.6, "RPBE": 2.2, "ωB97M-V on a cluster": -1.1}, "spread_in_decades": 3.7}, {"celsius": 600, "log10_per_second": {"r²SCAN+rVV10": 6.2, "HSE06-D3(BJ)": 5.9, "rev-vdW-DF2": 7.1, "RPBE": 6.8, "ωB97M-V on a cluster": 4.8}, "spread_in_decades": 2.3}]}]}, "notes": ["A separate search over sites and conformers found no product of this equation alone that lies more than 0.05 eV below this path's."], "states": {"about": "All of these are r²SCAN+rVV10's, unless a key names another method. An atom's number is its place in the cell, and a bonded neighbour is any atom within about 1.3 times the sum of the covalent radii, which at a saddle can be a mere contact. Energies count from the surface before the step, with any arriving gas far away. An imaginary wavenumber is from DFT's curvature along a direction that the optimiser's model gave, so its size is roughly a lower limit. Stiff vibrations are the harmonic ones above 1300 cm⁻¹, of the atoms around the reacting bonds alone. A slab's gap and edges are those of the whole thin slab at its k-points, surface states and underside included, so they aren't the material's own. Those points omit Γ, so they can overstate even the slab's gap, and serve only to compare states. Where a molecule has no bound empty level, its LUMO is a state of its box. The dipole is the whole cell's, and is positive where its positive end is on top. Bader's charges are left out where their basins were doubtful, and on a slab with covalent bonds between like atoms, where their signs can mislead. Hirshfeld's are on another scale, and are usually several times smaller. ", "in_order": [{"state": "the surface before the step", "is": "a minimum", "lengths_Å": {"Ge46–Ge40": 2.44}, "stiff_vibrations_per_cm": [2076, 2079], "bonded_neighbours_Å": {"Ge40": "Ge50 2.44, Ge49 2.44, Ge46 2.44, Ge31 2.45", "Ge46": "Cl72 2.20, Ge39 2.44, Ge40 2.44, Ge37 2.44"}, "hirshfeld_charges_e": {"Ge40": 0.0, "Ge46": 0.1}, "gap_eV": {"r²SCAN+rVV10": 1.48, "HSE06-D3(BJ)": 1.82}, "band_edges_from_the_vacuum_eV": {"r²SCAN+rVV10": {"highest_filled": -4.99, "lowest_empty": -3.5}, "HSE06-D3(BJ)": {"highest_filled": -5.17, "lowest_empty": -3.35}}, "dipole_e_Å": -0.22}, {"state": "the arriving gas", "is": "a molecule of HCl", "lengths_Å": {"Cl73–H74": 1.28}, "stiff_vibrations_per_cm": [2979], "bonded_neighbours_Å": {"Cl73": "H74 1.28", "H74": "Cl73 1.28"}, "hirshfeld_charges_e": {"Cl73": -0.11, "H74": 0.11}, "homo_lumo_gap_eV": {"r²SCAN+rVV10": 7.79, "HSE06-D3(BJ)": 8.3}}, {"state": "the path's start", "is": "a minimum", "energy_eV": -0.23, "lengths_Å": {"Ge46–Cl73": 5.04, "Ge40–H74": 4.54, "Cl73–H74": 1.29, "Ge46–Ge40": 2.44}, "stiff_vibrations_per_cm": [2078, 2097, 2742], "bonded_neighbours_Å": {"Ge40": "Ge50 2.44, Ge49 2.44, Ge46 2.44, Ge31 2.44", "Ge46": "Cl72 2.23, Ge40 2.44, Ge39 2.44, Ge37 2.44", "Cl73": "H74 1.29", "H74": "Cl73 1.29"}, "hirshfeld_charges_e": {"Ge40": 0.0, "Ge46": 0.1, "Cl73": -0.11, "H74": 0.07}, "gap_eV": {"r²SCAN+rVV10": 1.48, "HSE06-D3(BJ)": 1.82}, "dipole_e_Å": -0.39}, {"state": "the saddle", "is": "a saddle", "energy_eV": 1.81, "lengths_Å": {"Ge46–Cl73": 3.05, "Ge40–H74": 1.76, "Cl73–H74": 2.04, "Ge46–Ge40": 2.96}, "angles_deg": {"H74–Cl73–Ge46": 33, "Ge40–Ge46–Cl73": 71, "Cl73–H74–Ge40": 134, "Ge46–Ge40–H74": 32}, "imaginary_wavenumber_per_cm": 393, "stiff_vibrations_per_cm": [1306, 2090, 2137], "bonded_neighbours_Å": {"Ge40": "H74 1.76, Ge50 2.42, Ge49 2.45, Ge31 2.49, Ge46 2.96", "Ge46": "H74 1.74, Cl72 2.18, Ge37 2.44, Ge39 2.44, Ge40 2.96", "Cl73": "none", "H74": "Ge46 1.74, Ge40 1.76"}, "hirshfeld_charges_e": {"Ge40": 0.08, "Ge46": 0.18, "Cl73": -0.28, "H74": -0.04}, "gap_eV": {"r²SCAN+rVV10": 1.12, "HSE06-D3(BJ)": 1.5}, "dipole_e_Å": -0.58}, {"state": "the path's end", "is": "a minimum", "energy_eV": 0.47, "lengths_Å": {"Ge46–Cl73": 2.2, "Ge40–H74": 1.55, "Cl73–H74": 2.8, "Ge46–Ge40": 3.47}, "stiff_vibrations_per_cm": [1976, 2098, 2101], "bonded_neighbours_Å": {"Ge40": "H74 1.55, Ge31 2.40, Ge50 2.42, Ge49 2.42", "Ge46": "Cl73 2.20, Cl72 2.22, Ge39 2.49, Ge37 2.49", "Cl73": "Ge46 2.20", "H74": "Ge40 1.55"}, "hirshfeld_charges_e": {"Ge40": 0.04, "Ge46": 0.2, "Cl73": -0.12, "H74": -0.09}, "gap_eV": {"r²SCAN+rVV10": 1.52, "HSE06-D3(BJ)": 1.87}, "dipole_e_Å": -0.34}]}, "structures": {"about": "Positions in Å of the reacting groups and the atoms that hold them, with the vacuum along +z. The minima and saddles are r²SCAN+rVV10's. The slab is periodic in its plane, so two bonded atoms may be printed a cell apart.", "the path's start": "Ge31 6.00 8.08 11.60; Ge37 1.98 8.09 14.05; Ge39 4.01 4.58 14.05; Ge40 6.04 8.10 14.05; Ge46 4.01 6.93 14.74; Ge49 8.01 6.93 14.86; Ge50 6.00 10.40 14.85; Cl72 3.99 6.94 16.96; Cl73 6.76 5.34 18.65; H74 5.78 5.89 18.00", "the saddle": "Ge31 5.98 8.05 11.66; Ge37 1.97 8.15 13.99; Ge39 4.01 4.51 14.12; Ge40 6.17 8.16 14.14; Ge46 3.70 6.76 15.00; Ge49 8.13 6.94 14.94; Ge50 6.00 10.45 14.89; Cl72 2.88 6.89 17.01; Cl73 5.99 5.95 16.85; H74 5.36 7.17 15.34", "the path's end": "Ge31 6.07 8.12 11.50; Ge37 1.89 8.08 14.19; Ge39 3.94 4.52 14.19; Ge40 6.08 8.12 13.89; Ge46 3.40 6.58 15.48; Ge49 7.96 6.90 14.80; Ge50 5.95 10.36 14.80; Cl72 2.13 5.85 17.15; Cl73 4.91 7.43 16.83; H74 4.75 7.34 14.04"}, "run_times": ["search for the step's paths with the learned potential PET-MAD and D3(BJ) (74 atoms): 1,670 s on 16 vCPUs (AMD EPYC).", "starts for a second search with the learned potential PET-MAD and D3(BJ) (74 atoms): 188 s on 8 vCPUs (AMD EPYC).", "searches for saddles and their ends with a learned potential, and not DFT (74 atoms): 23 s on one shared H100.", "single points on a second search's paths with the learned potential PET-MAD and D3(BJ) (74 atoms): 28 s on 4 vCPUs (AMD EPYC).", "search for the lowest product with the learned potential PET-MAD and D3(BJ) (74 atoms): 177 s on 16 vCPUs (AMD EPYC).", "first guesses at the step's saddles with the learned potential PET-MAD and D3(BJ) (74 atoms): 255 s on 16 vCPUs (AMD EPYC).", "relaxations with a learned potential, and not DFT (74 atoms): 39 s on one shared H100.", "checks of the proposed structures with the learned potential PET-MAD and D3(BJ) (74 atoms): 16 s on 8 vCPUs (Intel Xeon).", "single points of a molecule or a capped cluster in HSE06-D3(BJ), ωB97M-V, r²SCAN+rVV10, in a triple-zeta basis, in PySCF, 4 runs (23 to 25 atoms): 208 to 297 s each on 16 vCPUs (AMD EPYC).", "single points of a molecule or a capped cluster in HSE06-D3(BJ), ωB97M-V, r²SCAN+rVV10, in a triple-zeta basis, in PySCF (2 atoms): 6 s on 8 vCPUs (AMD EPYC)."]}